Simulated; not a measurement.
{"formula": "Pd2Au8Zn", "space_group": "C2/m", "property": "Mössbauer parameters", "of": {"nucleus": "197Au"}, "method": {"name": "r²SCAN", "program": "dft", "known_error": "Those of linear gold(I) were 11 to 38% too small, and those of square-planar gold(III) up to 1.9 mm/s off, most of all where the measured one is near zero."}, "notes": ["Spin–orbit coupling is left out, which can move the gradients at and beside Au. In our tests it moved some heavy elements' by next to nothing, and Bi's in Bi₂Se₃ by over half."], "caution": "Some of these results are doubtful; see the notes after them.", "structure": {"cell": {"a": 14.488, "b": 4.106, "c": 6.424, "beta": 106.16}, "sites": [["Pd", "4i", 0.2744, 0, 0.364], ["Au", "4i", 0.0927, 0, 0.4476], ["Au", "4i", 0.1798, 0, 0.9107], ["Au", "4i", 0.3627, 0, 0.8157], ["Au", "4i", 0.4549, 0, 0.268], ["Zn", "2a", 0, 0, 0]], "relaxed_in": "r²SCAN", "starting_structure": "a calculated one from the Alexandria database"}, "values": {"sites": {"Au1": {"isomer_shift_mm_per_s": null, "quadrupole_splitting_mm_per_s": 0.51, "Vzz_1e21_V_per_m2": 4.62, "asymmetry": 0.51, "Vzz_axis": "along its bonds to Au and Zn"}, "Au2": {"isomer_shift_mm_per_s": null, "quadrupole_splitting_mm_per_s": 0.54, "Vzz_1e21_V_per_m2": 4.95, "asymmetry": 0.42, "Vzz_axis": "along a (along its bonds to Au and Zn)"}, "Au3": {"isomer_shift_mm_per_s": null, "quadrupole_splitting_mm_per_s": -0.53, "Vzz_1e21_V_per_m2": -4.97, "asymmetry": 0.25, "Vzz_axis": "at 34° to its shortest bond (to Pd)"}, "Au4": {"isomer_shift_mm_per_s": null, "quadrupole_splitting_mm_per_s": -0.67, "Vzz_1e21_V_per_m2": -6.3, "asymmetry": 0.11, "Vzz_axis": "at 38° to its shortest bond (to Au)"}}}, "ground_state": {"method": "r²SCAN", "program": "dft", "energy_above_hull_meV_per_atom": 36, "magnetic_order": "none"}, "notes_on_the_results": {"notes": ["The parameters are for atoms at rest. Velocities are for the γ ray of 77.3 keV. The splitting has the sign of eQVzz, for the ground level's tabulated quadrupole moment Q of +547 mb (Stone, IAEA, INDC(NDS)-0833, 2021). A site's number counts its element's sites in the structure's order.", "At Au1 the isomer shift comes out as −0.04 mm/s.", "At Au1, a coarser mesh of k-points changes the quadrupole splitting by 0.03 mm/s.", "At Au2 the isomer shift comes out as −0.17 mm/s.", "At Au3 the isomer shift comes out as +0.08 mm/s.", "At Au4 the isomer shift comes out as −0.10 mm/s.", "By Löwdin's projections in the DFT code, Au2's d orbitals hold 9.77 electrons, and dxy + dx²−y² − (dxz + dyz)/2 − dz² is 0.00, with z along the axis of Vzz; Au3's d orbitals hold 9.76 electrons, and dxy + dx²−y² − (dxz + dyz)/2 − dz² is +0.01, with z along the axis of Vzz; Au4's d orbitals hold 9.77 electrons, and dxy + dx²−y² − (dxz + dyz)/2 − dz² is 0.00, with z along the axis of Vzz. These counts move charge from anions to cations, so they compare only between sites with like neighbours, and to about 0.03 electron. A positive imbalance makes Vzz more positive, but uneven p orbitals, which aren't counted, often outweigh it.", "The isomer shift is against a source in Pt, from the density at the nucleus by a straight line that is fitted to the measured shifts of 12 sites. It misses those by nearly a fifth of their range, so the shift isn't given as a value."]}, "run_times": {"this_property": ["r²SCAN single point with electric field gradients (11 atoms, 1,152 k-points): 24 s on 16 vCPUs (Intel Xeon).", "r²SCAN single point with electric field gradients on a coarser k-mesh as a check (11 atoms, 540 k-points): 1.9 min on 4 vCPUs (Intel Xeon).", "r²SCAN single point (11 atoms, 540 k-points): 28 s on 16 vCPUs (AMD EPYC).", "Together these used 21 vCPU-minutes."]}}